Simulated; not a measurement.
{"formula": "ZnTe", "space_group": "F-43m", "property": "point defect", "of": {"defect": "H on Te's site"}, "method": {"name": "HSE06 supercell at one k-point, with the atoms relaxed from where r²SCAN+rVV10 left them after a search in PBEsol, and corrected for its size, with r²SCAN+rVV10's changes of energy in a larger supercell of 128 atoms", "program": "VASP 6.6.1, with our DFT code for the band gap and the permittivities, and pydefect 0.10.1 for the correction", "known_error": "This sort of defect wasn't checked systematically, but donors' levels deeper than 0.1 eV were 0.3 eV from measured ones on average, and anion vacancies' 0.5 eV; those tests had no larger supercell and no relaxation in the hybrid. This method failed a later check on impurities of many sorts, though it would have passed without the cases in Ge. It missed 11 of 52 measured levels, and we allowed at most a fifth. With each missed one put at a band edge, it was off by 17% of the gap on average, and a guess of mid-gap by 24%. That leaves out 54 more, which it hadn't settled or hadn't been run for. Of the 33 in hosts other than Ge it missed 2, and was off by 9%, against that guess's 24%."}, "notes": ["Charges from +1 to −3 were calculated, in a supercell of 54 atoms whose images lie 12.9 Å apart. There, at one mean-value k-point, away from Γ, VASP relaxed 23 defect structures with PBEsol, and then, with r²SCAN+rVV10, the best at each charge that the defect held. A relaxation stops, often at its first step in the second functional, once it is predicted to gain under 4 meV more in the first or 8 meV in the second, and that gain is counted. One that runs out of steps may have up to 50 meV left. The size correction (after Kumagai and Oba) uses a static permittivity of 10.3.", "Only the nearest neighbours are listed, so longer bonds may be left out.", "The remaining notes are on the crystal's structure and ground state.", "The gap in r²SCAN+rVV10 is typically 20 to 30% too narrow, by our tests.", "With spin–orbit coupling a gap in r²SCAN+rVV10 is usually too narrow, so it needn't be nearer the real one than the gap without."], "values": {"host_band_gap_eV": 2.32, "stable_charges": [1, -1, -2], "transition_levels": [{"charges": "+1/-1", "above_valence_band_eV": 1.48, "below_conduction_band_eV": 0.84}, {"charges": "-1/-2", "above_valence_band_eV": 2.0, "below_conduction_band_eV": 0.32}]}, "structure": {"cell": {"a": 6.082}, "sites": [["Zn", "4a", 0, 0, 0], ["Te", "4c", 0.25, 0.25, 0.25]], "relaxed_in": "r²SCAN+rVV10", "starting_structure": "a measured one from the Crystallography Open Database"}, "ground_state": {"method": "r²SCAN+rVV10", "program": "our DFT code", "energy_above_hull_meV_per_atom": 0, "magnetic_order": "none"}, "notes_on_the_results": {"notes": ["VASP then relaxed the perfect cell and five of the defect's structures in HSE06, on the same lattice but without dispersion forces. The perfect cell's atoms hardly moved. The valence-band top is the perfect cell's highest level, moved by r²SCAN's step from its k-point to the true top, and the gap of 2.3 eV is HSE06's by our DFT code. These values leave out spin–orbit coupling, which narrows the ground state's gap by 0.28 eV.", "With r²SCAN+rVV10, VASP also relaxed the states that are stable or nearly so in a larger supercell, of 128 atoms whose images lie 17.2 Å apart, and corrected them likewise. That changed their energies by −0.02 eV at +1, +0.05 eV at 0, +0.17 eV at −1, +0.15 eV at −2 and +0.20 eV at −3. HSE06 wasn't run in that cell, and its energies at those charges are given the same changes.", "As the Fermi level rises through the gap, the defect's charge goes from +1 to −1, then −2. (+1/−1) lies 1.48 eV above the valence-band top and 0.84 eV below the conduction-band bottom. It takes more than one electron at once (negative U), and there the charge 0 lies 0.43 eV higher. (−1/−2) lies 2.00 eV above the valence-band top and 0.32 eV below the conduction-band bottom.", "Counting from the valence-band top, the study from r²SCAN+rVV10's energies, in the same gap, has (+1/−1) at 1.28 eV; (−1/−2) at 1.73 eV; (−2/−3) at 2.30 eV.", "At a charge of +1, it has 2 Zn at 1.81 Å, where Te had 4 Zn at 2.63 Å (of which 2 Zn are now 3.90 Å away), and lies 1.0 Å off the site. At a charge of −1, it has 2 Zn at 1.68 to 1.76 Å, where Te had 4 Zn at 2.63 Å (of which 2 Zn are now 3.60 to 3.75 Å away), and lies 1.4 Å off the site, and one Zn atom has moved 1.8 Å towards the defect's site. At a charge of −2, with one unpaired electron and 62% of the atoms' spin on three Zn, it has 2 Zn at 1.64 to 1.67 Å, where Te had 4 Zn at 2.63 Å (of which 2 Zn are now 3.27 to 3.82 Å away), and lies 1.5 Å off the site, and one Zn atom has moved 2.8 Å towards the defect's site.", "At a charge of −3 it can rearrange, but the best such structure that was found misses being stable by 0.14 eV where it comes nearest: it has 3 Zn at 1.66 to 2.61 Å, where Te had 4 Zn at 2.63 Å (of which 1 Zn is now 3.79 Å away), and lies 1.6 Å off the site, and one Zn atom has moved 2.8 Å towards the defect's site.", "The defect's own relaxation in HSE06 gained 0.00 eV at +1, 0.01 eV at 0, 0.01 eV at −1, 0.02 eV at −2 and 0.03 eV at −3.", "The following capture's numbers are only for information, and aren't settled, since one of its two states isn't counted as stable. At a charge of 0 the defect can capture an electron from the conduction-band bottom, which frees 1.28 eV. The atoms then rearrange, by 10.2 amu^½ Å in mass-weighted distance, and give 1.22 eV to phonons, so the emission peaks at 0.05 eV. Of that relaxation, 0.06 eV is the correction for the cell's size, mostly for the ions' polarisation beyond it. The motion and its forces are only those within the cell. An atom moves by 1.5 Å or more, so that distance is too long if a like site lies nearer. By the forces that set off that motion, the phonons' mean energy is 31 meV, and so the Huang–Rhys factor is 40. That makes the band 0.46 eV wide at half its height in the cold, and 0.63 eV at 300 K. The two states' parabolas cross 0.00 eV up, which is the classical barrier to capture without light. Any error in HSE06's gap passes into these energies. This capture is at the level (0/−1), 1.04 eV above the valence-band top and 1.28 eV below the conduction-band bottom. That isn't among the levels above, since the state at a charge of 0 misses being stable by 0.43 eV where it comes nearest. In that state, with one unpaired electron and 36% of the atoms' spin on one Zn, it has 2 Zn at 1.75 to 1.80 Å, where Te had 4 Zn at 2.63 Å (of which 2 Zn are now 3.16 to 3.76 Å away), and lies 1.0 Å off the site.", "The functionals r²SCAN+rVV10, HSE06 and DD-RSH-CAM agree that this defect can turn positive (a donor level) or negative (an acceptor level), but not on its charges: in r²SCAN+rVV10 and DD-RSH-CAM it is stable at a charge of +1, −1, −2 and −3; in HSE06 at +1, −1 and −2. A level counts here however deep it is, and needn't dope the crystal. Of the levels that can be compared, (−1/−2) differs most: r²SCAN+rVV10, HSE06 and DD-RSH-CAM put it 75%, 86% and 84% of the way up their gaps, and differ by 11% of the gap. These results aren't independent: each hybrid starts from r²SCAN+rVV10's structures and spins and tries no other charge, and r²SCAN+rVV10 takes HSE06's band edges."]}, "run_times": {"this_property": ["Our DFT code, r²SCAN single point, 2 runs (2 atoms): 4 s (6×6×6 k-mesh) and 5 s (9×9×9 k-mesh) on 4 vCPUs (AMD EPYC).", "Our DFT code, r²SCAN single point with band energies, 3 runs (2 atoms): from 3 s (6×6×6 k-mesh, bands at 9 k-points) to 4 s (6×6×6 k-mesh, bands at 45 k-points) on 4 vCPUs (AMD EPYC), summing to 10 s.", "Our DFT code, HSE06 single point with band energies (2 atoms, 6×6×6 k-mesh, bands at 3 k-points): 14 s on 16 vCPUs (AMD EPYC).", "Our DFT code, r²SCAN DFPT Γ-point phonons, permittivity and Born charges with their ground state (2 atoms, 7×7×7 k-mesh, further k-points of its own for the field's response): 13 s on 4 vCPUs (AMD EPYC).", "pydefect, finite-size charge corrections, 40 runs: 1 to 5 s each on 4 vCPUs, summing to 95 s.", "Its runs, timed or not, include those on the perfect crystal, and the semilocal search for the defect's structures."]}}